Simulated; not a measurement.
{"material": "amorphous Si₆₄Ca₂₆B₁₀ oxynitride with 39% N", "family": "silicate glasses and oxynitrides", "design": {"base": "Si", "second": "B", "second_percent": 10, "third": "Ca", "third_percent": 26, "fourth": null, "fourth_percent": 0, "nitrogen": 39}, "nominal_atomic_percent": {"B": 4.14, "Ca": 10.77, "N": 22.85, "O": 35.73, "Si": 26.51}, "method": "One cell of this glass, which learned potentials quenched from the melt and DFT then relaxed. One cell's values scatter about the glass's. Springs kept the hot anions from pairing. So fast a quench leaves more disorder than a real glass has, and the composition may really crystallise or unmix. VASP then calculated the cells in r²SCAN+rVV10 at one k-point, without spin. A cell counts as relaxed if no force is over 0.15 eV/Å. A learned potential proposes how the ions follow a strain or a field, and directions in which it slides are pinned. That can leave one cell's modulus a fifth too high. The moduli are Voigt's averages, an upper bound. Neighbours are counted within 1.32 times the cation's usual distance to its three nearest anions, and their means are over the cations. The mean bond length averages each kind of bond's median. The formation energy is from the elements' crystals and molecules, whose runs had their own cutoff and k-meshes, with no correction. The electrons' responses are plain r²SCAN's. The spectrum is of independent electrons on a finer mesh, with the empty bands raised by HSE06's shift. Tauc's line is fitted where α is 30,000 to 200,000 per cm, and no gap is given where it ends well below the cells' lowest transitions. The index is at 633 nm, from ε∞ in a finite field, with that spectrum's dispersion.", "check_against_measurements": {"summary": "Against measurements on dense films and bulk glasses of oxides and oxynitrides, this method's mean error, and its root-mean-square error in a change, were: density 1% low and 5% (45 cases); Young's modulus 18% low and 21% (29 cases); index 1% high and 3% (34 cases); dielectric constant κ 3% low and 37% (76 cases); Tauc gap 13% low and 23% (31 cases, and 1 with no value). Over amorphous materials of all sorts, they were 1% high and 2% for 50 bond lengths, and 1% high and 13% for 53 coordination numbers. No formation energy or thermal conductivity was compared.", "properties": {"density": {"bar": "met", "least_change_taken_as_resolved": "12%"}, "Young's modulus": {"bar": "missed, with an error in a change of 21% (23% among films), against a bar of 11% and 64% for predicting no change", "least_change_taken_as_resolved": "26%"}, "refractive index": {"bar": "missed, with an error in a change of 4.1% among films, against a bar of 3.5% and 19% for predicting no change", "least_change_taken_as_resolved": "7%"}, "dielectric constant κ": {"bar": "missed, with an error in a change of 37% (45% among films), against a bar of 15% and 90% for predicting no change", "least_change_taken_as_resolved": "45%"}, "Tauc gap": {"bar": "missed, with an error in a change of 23%, against a bar of 9% and 39% for predicting no change", "least_change_taken_as_resolved": "26%"}, "mean bond length": {"bar": "missed, with an error in a change of 2.7% among films, against a bar of 2% and 22% for predicting no change", "least_change_taken_as_resolved": "4%"}, "mean coordination number": {"bar": "missed, with an error in a change of 13% (15% among films), against a bar of 10% and 69% for predicting no change", "least_change_taken_as_resolved": "17%"}}}, "atoms_in_the_cell": {"B": 4, "Ca": 10, "N": 22, "O": 35, "Si": 26}, "density_g_per_cm3": 2.781, "youngs_modulus_gpa": 117.132, "mean_coordination": 4.425, "mean_bond_length_angstrom": 1.914, "formation_energy_ev_per_atom": -2.254, "static_dielectric_constant": 7.705, "refractive_index": 1.762, "tauc_gap_ev": 5.28, "bulk_modulus_gpa": 91.013, "shear_modulus_gpa": 45.559, "electronic_dielectric_constant": 3.036, "hse06_gap_between_levels_at_gamma_ev": 4.146, "failures": [], "structure_from_the_learned_potential": {"cubic_cell_side_angstrom": 10.679, "positions_angstrom": {"B": [[5.092, 9.032, 6.539], [9.114, 4.344, 5.147], [5.78, 0.508, 9.66], [9.609, 8.893, 3.209]], "Ca": [[0.66, 5.322, 10.548], [4.803, 9.117, 3.883], [0.587, 6.971, 4.832], [7.604, 0.409, 5.146], [3.06, 5.355, 2.638], [4.198, 6.751, 9.474], [4.8, 1.023, 6.816], [3.995, 2.833, 0.21], [9.888, 0.061, 0.379], [7.777, 6.64, 9.787]], "N": [[9.269, 4.883, 9.274], [5.754, 4.864, 6.358], [1.501, 7.128, 2.11], [3.029, 8.472, 10.679], [4.58, 2.516, 4.705], [6.927, 6.078, 2.188], [6.048, 0.378, 3.423], [7.978, 0.689, 1.402], [3.932, 9.744, 5.93], [7.482, 6.935, 5.008], [5.732, 1.378, 0.059], [0.577, 3.576, 7.991], [9.478, 7.307, 3.154], [4.269, 7.417, 2.314], [7.611, 7.116, 7.513], [10.42, 2.737, 10.659], [1.893, 7.695, 6.585], [8.652, 4.672, 6.453], [2.827, 2.284, 6.777], [6.36, 9.304, 6.068], [6.184, 2.911, 2.339], [0.292, 0.626, 9.057]], "O": [[1.658, 2.227, 4.288], [10.233, 9.135, 1.885], [8.97, 9.368, 6.141], [7.781, 3.342, 0.444], [0.025, 9.153, 4.244], [5.198, 4.974, 3.687], [10.276, 3.58, 5.126], [9.905, 6.888, 0.424], [10.236, 2.628, 2.757], [4.767, 10.314, 9.236], [5.706, 2.842, 8.308], [1.814, 6.415, 9.077], [2.255, 2.61, 9.408], [8.466, 9.716, 3.472], [9.983, 0.944, 4.894], [8.619, 4.82, 3.952], [5.923, 7.493, 0.018], [5.932, 5.335, 9.039], [2.789, 9.698, 2.432], [4.688, 4.77, 1.147], [10.638, 6.14, 7.186], [3.123, 4.444, 5.065], [7.151, 1.944, 6.485], [1.177, 1.119, 1.672], [2.976, 0.465, 0.139], [3.733, 1.54, 2.375], [1.706, 3.816, 1.489], [4.522, 8.12, 7.522], [3.613, 4.454, 8.18], [8.503, 2.404, 8.801], [6.556, 8.828, 2.14], [2.502, 9.787, 8.358], [0.214, 8.551, 8.525], [6.741, 0.53, 8.633], [0.749, 10.31, 6.569]], "Si": [[0.617, 2.244, 9.207], [7.33, 5.854, 6.409], [2.678, 0.471, 1.739], [0.027, 2.291, 4.271], [1.018, 7.177, 7.931], [0.591, 2.666, 1.499], [2.356, 3.383, 7.915], [8.929, 3.435, 10.006], [3.356, 9.851, 9.896], [6.968, 1.995, 1.025], [7.248, 10.288, 2.445], [5.288, 4.397, 7.97], [4.834, 4.253, 5.059], [7.143, 1.999, 8.053], [5.195, 1.799, 3.226], [9.911, 4.74, 7.721], [3.067, 8.766, 6.955], [2.867, 8.133, 1.637], [5.839, 7.43, 1.595], [10.292, 10.089, 5.477], [2.892, 2.755, 5.206], [10.532, 7.491, 1.747], [8.081, 6.353, 3.507], [0.803, 10.035, 8.173], [5.909, 4.639, 2.211], [7.647, 8.229, 6.246]]}}, "structure_relaxed_by_dft": {"cubic_cell_side_angstrom": 10.684, "positions_angstrom": {"B": [[5.089, 9.037, 6.535], [9.116, 4.344, 5.152], [5.782, 0.514, 9.656], [9.61, 8.893, 3.218]], "Ca": [[0.665, 5.325, 10.546], [4.81, 9.133, 3.891], [0.588, 6.971, 4.825], [7.612, 0.406, 5.149], [3.06, 5.364, 2.637], [4.213, 6.749, 9.495], [4.806, 1.012, 6.827], [4.003, 2.84, 0.207], [9.911, 0.08, 0.418], [7.781, 6.637, 9.785]], "N": [[9.273, 4.887, 9.274], [5.753, 4.874, 6.36], [1.505, 7.139, 2.112], [3.028, 8.481, 0.001], [4.584, 2.518, 4.705], [6.926, 6.075, 2.19], [6.053, 0.378, 3.425], [7.975, 0.687, 1.4], [3.925, 9.754, 5.937], [7.496, 6.937, 5.014], [5.74, 1.388, 0.045], [0.582, 3.579, 8.004], [9.48, 7.309, 3.147], [4.273, 7.426, 2.317], [7.612, 7.122, 7.519], [10.424, 2.742, 10.669], [1.881, 7.71, 6.578], [8.653, 4.672, 6.454], [2.846, 2.284, 6.79], [6.358, 9.311, 6.06], [6.179, 2.913, 2.327], [0.285, 0.616, 9.085]], "O": [[1.666, 2.216, 4.299], [10.244, 9.143, 1.888], [8.965, 9.383, 6.149], [7.793, 3.349, 0.455], [0.024, 9.144, 4.26], [5.188, 4.965, 3.676], [10.292, 3.589, 5.13], [9.913, 6.886, 0.423], [10.248, 2.642, 2.761], [4.755, 10.337, 9.221], [5.713, 2.844, 8.299], [1.822, 6.41, 9.069], [2.257, 2.597, 9.417], [8.468, 9.72, 3.479], [9.993, 0.945, 4.888], [8.615, 4.814, 3.951], [5.934, 7.504, 0.023], [5.945, 5.333, 9.044], [2.789, 9.704, 2.437], [4.681, 4.785, 1.132], [10.648, 6.135, 7.18], [3.122, 4.445, 5.08], [7.168, 1.95, 6.473], [1.186, 1.126, 1.677], [2.991, 0.47, 0.144], [3.74, 1.543, 2.381], [1.72, 3.818, 1.485], [4.51, 8.113, 7.527], [3.619, 4.453, 8.201], [8.503, 2.41, 8.809], [6.56, 8.825, 2.159], [2.494, 9.784, 8.362], [0.209, 8.544, 8.525], [6.739, 0.535, 8.621], [0.74, 10.327, 6.583]], "Si": [[0.615, 2.239, 9.216], [7.332, 5.856, 6.418], [2.686, 0.474, 1.744], [0.035, 2.295, 4.279], [1.018, 7.175, 7.925], [0.593, 2.673, 1.498], [2.359, 3.38, 7.926], [8.93, 3.445, 10.014], [3.356, 9.859, 9.898], [6.972, 1.998, 1.02], [7.252, 10.291, 2.449], [5.29, 4.401, 7.97], [4.837, 4.256, 5.059], [7.151, 2.005, 8.044], [5.201, 1.803, 3.231], [9.915, 4.74, 7.722], [3.059, 8.774, 6.961], [2.871, 8.141, 1.638], [5.846, 7.431, 1.604], [10.294, 10.094, 5.484], [2.902, 2.749, 5.219], [10.54, 7.496, 1.746], [8.083, 6.353, 3.509], [0.791, 10.036, 8.187], [5.907, 4.64, 2.198], [7.646, 8.235, 6.255]]}}, "run_times": ["melt and quench on the learned potential PET-MAD-S 1.6 (with VASP's single points, to correct its pressure), 6 runs (96 to 104 atoms): 6,966 to 10,180 s each on 4 vCPUs (AMD EPYC).", "r²SCAN+rVV10 relaxation in VASP, 6 runs (96 to 104 atoms): 192 to 731 s each on 16 vCPUs (AMD EPYC, Intel Xeon).", "r²SCAN response to a field in VASP, 4 runs (96 to 97 atoms): 684 to 1,124 s each on 16 vCPUs (AMD EPYC, Intel Xeon).", "r²SCAN+rVV10 force constants in VASP, 4 runs (96 to 97 atoms): 311 to 598 s each on 16 vCPUs (AMD EPYC).", "r²SCAN+rVV10 elastic constants in VASP, 6 runs (96 to 104 atoms): 444 to 1,217 s each on 16 vCPUs (AMD EPYC, Intel Xeon).", "HSE06 levels in VASP, 4 runs (96 to 97 atoms): 87 to 188 s each on 16 vCPUs (AMD EPYC).", "r²SCAN optical spectrum in VASP, 4 runs (96 to 97 atoms): 452 to 714 s each on 16 vCPUs (AMD EPYC, Intel Xeon)."]}